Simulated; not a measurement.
{"formula": "NiPt3", "space_group": "P6_3/mmc", "property": "surface energy and work function", "of": {"face": "(1 0 -1 1)", "termination": "NiPt, with 2 Pt at 1.09 Å beneath it as cut"}, "method": {"name": "r²SCAN on a slab", "program": "dft", "known_error": "In our r²SCAN tests on four faces of Fe and Ni, work functions were 0.25 to 1.0 eV too low, and Fe's mean surface energy matched measurement; other magnets' are untested."}, "notes": ["The slab was started in the crystal's magnetic order, and no other was tried at the face.", "The surface stress is rough: in our test on one face of a metal, it went from 0.8 to 1.9 N/m with the mesh and the thickness.", "The moments are sizes, for each element's outermost atoms, however deep those lie. Each is within a sphere whose radius is about 0.4 of its atom's shortest bond, so a change in that bond at the face changes the value by that alone.", "The cut breaks 28.3 Ni–Pt (2.69 to 2.76 Å) and 28.3 Pt–Pt (2.72 to 2.77 Å) bonds per nm², for the two new faces together.", "The slab is bare and stoichiometric. A learned potential (PET-OMat) chose its cut and starting positions, from which r²SCAN relaxed it. A reconstruction may have been missed, and no other thickness was tried.", "The values leave out spin–orbit coupling.", "The remaining notes are on the crystal's structure and ground state.", "r²SCAN can give a metal moments that are too large, or that the real one lacks, and can choose the wrong order."], "caution": "The crystal's structure or ground state is in some doubt; see the notes after the results.", "values": {"surface_energy_J_per_m2": 1.76, "work_function_eV": 5.16, "tensile_surface_stress_averaged_over_directions_N_per_m": 2.0, "outer_atoms_move_out_from_slab_middle_A": {"Pt": -0.3, "Ni": -0.27}, "moment_within_spheres_of_topmost_atoms_μB": {"Ni": 1.15}, "their_moment_within_spheres_in_the_crystal_μB": {"Ni": 1.15}}, "structure": {"cell": {"a": 5.412, "c": 4.557}, "sites": [["Ni", "2c", "1/3", "2/3", 0.25], ["Pt", "6h", 0.8325, 0.665, 0.25]], "relaxed_in": "r²SCAN", "starting_structure": "a calculated one from the Alexandria database", "slab": {"atoms": 64, "thickness_A": 13.1, "surface_cell": {"a": 7.09, "b": 10.4, "gamma": 73.6}}}, "ground_state": {"method": "r²SCAN", "program": "dft", "energy_above_hull_meV_per_atom": 81, "magnetic_order": "antiferromagnetic"}, "notes_on_the_results": {"notes": ["The remaining notes are on the crystal's structure and ground state.", "Another structure of this formula, one built by analogy with a form of CoPt₃, in space group R-3m, lies 78 meV per atom below the crystal.", "In its magnetic order, a distortion strains the crystal by up to 0.2%, which is averaged out in the structure that is given."]}, "run_times": {"this_property": ["The learned potential PET-OMat, first guess at the structure, which DFT may not use (16 atoms): 8 s on 4 vCPUs (AMD EPYC).", "The learned potential PET-OMat, screening and relaxations of candidate slabs, 3 runs (at most 96 atoms): from 63 s (1 face) to 3.3 min (9 faces) on 16 vCPUs, summing to 6.1 min.", "r²SCAN relaxation in a fixed cell, 4 runs (spin-polarised, cell with vacuum): from 83 s (32 atoms, 56 k-points, 6 steps) to 6.5 min (64 atoms, 24 k-points, 6 steps) on 16 vCPUs, summing to 12 min.", "r²SCAN single point, 7 runs (spin-polarised): from 42 s (16 atoms, 900 k-points) to 4.2 min (64 atoms, 48 k-points, cell with vacuum) on 16 vCPUs (AMD EPYC), summing to 13 min.", "Together these used 8.5 vCPU-hours.", "These runs were for 4 cuts of its faces together."]}}